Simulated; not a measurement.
{"formula": "MgAgSb", "space_group": "F-43m", "property": "plasma frequency and Fermi velocity", "method": {"name": "r²SCAN+rVV10", "program": "The DFT code and BoltzTraP2 26.3.1", "known_error": "In our tests on 28 metals, its plasma frequencies missed the measured ones by 13% in the median and were mostly too high, most of all in the magnets Fe and FeSn, at 1.7 and 2.6 times the measured."}, "notes": ["BoltzTraP2 interpolated the bands from 256 irreducible k-points. The sums over the Fermi surface are at 300 K, without spin–orbit coupling. The plasma frequency is Drude's, unscreened. All electrons are taken to have one mean free path λ, which isn't calculated. Correlations that make electrons heavier are left out."], "caution": "The crystal's structure or ground state is in some doubt; see the notes after the results.", "structure": {"cell": {"a": 6.484}, "sites": [["Mg", "4a", 0, 0, 0], ["Ag", "4c", 0.25, 0.25, 0.25], ["Sb", "4b", 0.5, 0.5, 0.5]], "relaxed_in": "r²SCAN+rVV10", "starting_structure": "a measured one from the Crystallography Open Database"}, "values": {"plasma_frequency_eV": 2.52, "rms_fermi_velocity_1e5_m_per_s": 6.68, "resistivity_times_mean_free_path_1e-16_ohm_m2": 52.7}, "ground_state": {"method": "r²SCAN+rVV10", "program": "dft", "energy_above_hull_meV_per_atom": 20, "magnetic_order": "none"}, "notes_on_the_results": {"notes": ["On their own k-mesh, these sums have 0.12 states per eV and atom at the Fermi level.", "The remaining notes are on the crystal's structure and ground state.", "Its volume ends 9% smaller than in the measured structure from which it began, which is beyond the usual error."]}, "run_times": {"this_property": ["r²SCAN+rVV10 single point with band energies, 5 runs (3 atoms, 9×9×9 k-mesh): from 7 s (bands at 47 k-points) to 15 s (bands at 320 k-points) on 4 vCPUs (AMD EPYC), summing to 55 s.", "BoltzTraP2, band interpolation and Boltzmann transport, 3 runs (3 atoms, 4 bands): from 9 s (47 irreducible k-points) to 9 s (256 irreducible k-points) on 4 vCPUs (AMD EPYC), summing to 27 s.", "Together these used 5.5 vCPU-minutes."]}}